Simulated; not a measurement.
{"property": "binding of a point defect to a dislocation", "host": "InP", "host_structure": "zinc-blende", "dislocation": "90° Shockley partial", "burgers_vector": "1/6⟨112⟩, 2.41 Å long", "line": "⟨110⟩", "glide_plane": "{111}", "core": "In core", "form": "glide set, with the double-period reconstruction", "defect": "interstitial O", "series": ["Interstitials at the 90° Shockley partial (In core; double period) in InP, by defect", "Interstitial O at the dislocations of InP, by dislocation"], "definition": "The defect's energy in the perfect crystal less that at its best place found at the core, each over the same cell without it, so that a positive value means attraction. The defect is defined by the atoms added and removed, and may take any shape. The main value has the Fermi level 64% of the way up each method's own gap, which is about as near to the middle as the clean cores stay neutral in HSE06, and on each side the charge that HSE06 makes stable there, among those found. The cores' own bands keep their filling.", "cell": "A periodic cell of 576 atoms, 16.7 Å long along the line, has two straight dislocations of opposite sign, joined by a ribbon of intrinsic stacking fault. Each lies 20 Å from the nearest other, and the cell was strained to cancel its mean stress, except along the line. The two cores are chemically unlike, and can carry opposite charges, which shifts each one's electrostatic potential. One dislocation takes the defect.", "method": "Plane-wave PAW DFT in our DFT code, at 0 K, with no vibrations or spin–orbit coupling. Every run has a cutoff of 330 eV (the middle of its fade, and below the program's default for many elements) and Gaussian smearing of 0.01 eV. r²SCAN relaxed the structures, at its own lattice. The values in HSE06 and a dielectric-dependent r²SCAN hybrid (10.3% exact exchange, which is 1/ε∞ in r²SCAN) are single points on those. Each supercell's energy follows our DFT code's search for lower electronic states, magnetic ones included. The reference is a perfect supercell of 576 atoms with the same length along the line. Forces are under 0.02 eV/Å, at the k-point (¼, ¼, ¼). Charged cells have Kumagai and Oba's correction, with r²SCAN's static permittivity (a mean of 12.7), and the two cells are aligned by the potential at the atoms farthest from the cores. A charge counts only where our own test finds its carriers bound to the defect, and not spread through the cell or along a core. A carrier that only a hybrid's own relaxation would trap is missed.", "search": "At the core the learned potential PET-MAD made 96 relaxations, from unlike hollows and other places and from random leaps. At each charge of the main search another learned potential relaxed 76 starts. In 144 more in all, the interstitial had changed places with a near atom. DFT relaxed 15 structures: the lowest of those, and at other charges its own lowest and some with a bond opened. The perfect crystal was searched likewise, with 5 in DFT.", "known_errors": "This kind of calculation missed its small check against measurements. In Si, r²SCAN binds neutral O 44% and neutral B 90% more strongly than measured, and neutral Au 53% more weakly, though measurements average over sites. A weaker check of sites, mostly against images of nitride alloys, passed with 9 of 10: in eight cases in GaN, AlN and diamond (four from one experiment) r²SCAN puts the solute on the observed side of the core, as its size alone would, and in GaN it picks the dislocation that gathers more Al, but not the one that gathers more Mg. Binding energies in other hosts, and the charge levels, are unchecked. In 15 repeats, a cell with 1.8 times the atoms changed r²SCAN's binding by 0.025 eV (3%) on average, and by up to 0.08 eV (20%) for a charged dopant in GaAs. In 5, a longer line changed it by 0.016 eV (1%) on average. In 29 random cases, two searches from different seeds, one twice as wide and neither with exchanges of atoms, gave main values within 0.05 eV in 25. For a vacancy and an interstitial in SiC they differed by 0.6 and 0.7 eV (19 and 66%). In 6 cases the energy at some charge differed by over 0.1 eV, so the other charges and the levels are less sure. On 67 bindings in 14 semiconductors, r²SCAN in VASP differed by 0.024 eV (2%) on average, and at most by 0.18 eV (43%), for Cu in InP. That leaves out five in which VASP ended in another spin state, and those in which it gave no value. In 58 tests of r²SCAN, PBEsol and RPBE on small cells, these settings gave forces within 0.5% of those at 600 eV with the default cores.", "doubts": ["A charged defect's binding here includes the electrostatic potential of a charged line, which depends on the distance to the other core, and in a real crystal on its screening."], "charge": {"at_the_core": 2, "in_the_perfect_crystal": 0}, "binding_energy_eV": {"r²SCAN": 1.13, "HSE06": 1.15, "dielectric-dependent r²SCAN hybrid": 1.07}, "agreement": "All find attraction. They span 0.08 eV, or 7% of their mean size.", "by_charge": {"+3": {"r²SCAN at the core": "3 In at 2.05–2.15 Å, 1.0 μB, but not stable while the clean core is neutral, so the core itself may hold these carriers", "r²SCAN in the perfect crystal": "not calculated"}, "+2": {"r²SCAN at the core": "3 In at 2.04–2.15 Å, 0.0 μB", "r²SCAN in the perfect crystal": "not calculated"}, "0": {"r²SCAN at the core": "1 P + 1 In at 1.58–2.10 Å, 0.0 μB", "r²SCAN in the perfect crystal": "1 P + 1 In at 1.58–2.05 Å, 0.0 μB", "binding_eV": {"r²SCAN": 0.81, "HSE06": 0.85}}, "−2": {"r²SCAN at the core": "changes the other dislocation's bonds, probably by passing carriers to it", "r²SCAN in the perfect crystal": "leaves electrons in a band"}}, "charge_levels": {"about": "Transitions between the charges that count, in eV above the perfect crystal's valence edge, so with no shallow, hydrogen-like ones. HSE06 has only the charges that r²SCAN makes stable in or near its gap, at the core or in the crystal. The core's are given only within the window in which the clean core stays neutral, as judged by the clean array's bands and by opening a bond to trap two carriers.", "r²SCAN": {"crystal's_gap": 1.03, "in_the_perfect_crystal": "none found", "window": [0.54, 1.03], "at_the_core": {"+2/0": 0.82}, "binding_eV_with_the_Fermi_level_at_the_window's_ends": [1.37, 0.81]}, "HSE06": {"crystal's_gap": 1.36, "in_the_perfect_crystal": "none found", "window": [0.82, 1.35], "at_the_core": {"+2/0": 1.02}, "binding_eV_with_the_Fermi_level_at_the_window's_ends": [1.25, 0.85]}}, "by_place": {"about": "r²SCAN's binding at each unlike place that it relaxed, with the charge 0 there and in the perfect crystal.", "columns": ["x from the core's middle (Å)", "y", "the clean site's volume (% over the crystal's)", "nearest atoms", "binding (eV)"], "rows": [[-1.7, -2.4, 4.4, "1 P + 1 In at 1.58–2.10 Å", 0.81], [2.0, -2.6, 2.6, "1 P + 1 In at 1.58–2.09 Å", 0.74], [-0.2, 0.0, 2.6, "1 P + 1 In at 1.59–2.10 Å", 0.65], [0.6, -2.4, 4.0, "1 P + 1 In at 1.58–2.09 Å", 0.57], [-2.2, -4.4, 4.4, "1 P + 1 In at 1.59–2.07 Å", 0.44]]}, "structures_in_r²SCAN": {"about": "Of the main states. Atoms are given in Å from the guest, with z along the line, and at the core y normal to {111}. The crystal's nearest neighbours are 2.56 Å apart. An interstitial's clean site is the six nearest atoms of the clean cell. A Löwdin charge depends on its basis, and suits only a comparison of the two places.", "clean_core": {"period_ang": 8.35, "in_8.35_ang_of_line": {"rings_of_3_4_5_or_7_atoms": {"5": 4, "7": 8}, "atoms_without_their_four_usual_neighbours": {"In bonded to 1 In and 3 P": 4}}, "shortest_and_longest_bonds_ang": {"In–P": [2.5, 2.69], "In–In": [2.79, 2.79]}, "least_and_greatest_bond_angle_deg": [94, 139]}, "at_the_core": {"ang_from_the_core's_middle": 1.5, "side": "the extra half-plane's (compressed)", "clean_site's_Voronoi_volume_percent_over_the_crystal's": 3.1, "electron's_potential_energy_at_the_clean_site_over_the_far_atoms'_eV": 0.49, "nearest_atoms": "3 In at 2.04–2.15 Å", "host_atoms_that_moved_over_0.3_bonds": 1, "Lowdin_charge_e": -0.79, "moment_added_to_the_cell_muB": 0.0, "charge_correction_eV": 0.21, "atoms": ["O 0.00 0.00 0.00", "In 2.03 0.25 0.09", "In -1.28 0.10 1.72", "In -1.30 0.14 -1.71", "P -2.73 -1.05 0.00", "P 2.05 2.76 0.09", "P 2.83 -0.86 -2.02", "P -1.54 2.66 -1.98", "P 2.84 -0.86 2.20", "P -1.57 2.61 2.15", "In -1.74 -3.45 0.07", "In 0.85 3.50 -2.01", "P -0.65 -0.89 4.00", "In 0.80 3.49 2.18", "P -0.91 -0.71 -4.14", "In 1.62 -0.01 -4.09", "In -2.71 3.53 0.09", "In 2.27 -3.38 -1.95", "P -0.26 -4.14 -1.95", "In 2.26 -3.37 2.15"]}, "in_the_perfect_crystal": {"nearest_atoms": "1 P + 1 In at 1.58–2.05 Å", "host_atoms_that_moved_over_0.3_bonds": 0, "Lowdin_charge_e": -0.77, "moment_added_to_the_cell_muB": 0.0, "relaxation_volume_from_the_cell's_pressure_ang3": 13.8, "atoms": ["O 0.00 0.00 0.00", "P 0.23 1.51 0.42", "In 0.28 -1.97 0.51", "In -0.98 2.24 -1.67", "P 1.54 -2.42 -1.63", "P -2.21 -2.42 0.53", "In 2.72 2.07 0.51", "In -0.94 2.06 2.62", "P 0.27 1.16 -3.64", "P -3.31 1.16 -1.57", "P 1.52 -2.33 2.67", "In 0.27 -1.40 -3.61", "In -3.29 -1.40 -1.56", "P 3.88 1.13 -1.57", "P -3.32 1.13 2.60", "In 3.90 -1.44 -1.56", "In -3.33 -1.44 2.61"]}}, "run_times": ["r²SCAN relaxation of the host alone in the dipole's cell, with a search for lower electronic states, in our DFT code (576 atoms): 53 s on one H100.", "a search of a defect's sites and shapes, with the learned potential PET-MAD, 2 runs (576 atoms): 333 to 415 s each on 16 vCPUs (AMD EPYC).", "r²SCAN relaxation of the defect in the dipole's cell, with a search for lower electronic states, in our DFT code, 15 runs (577 atoms): 52 to 190 s each on one H100.", "relaxations with a learned potential, and not DFT, 11 runs (577 atoms): 9 to 34 s each on one shared H100.", "r²SCAN relaxation of the host after the guest has left, in the dipole's cell, with a search for lower electronic states, in our DFT code, 2 runs (576 atoms): 76 to 87 s each on one H100.", "HSE06 single point of the defect in the dipole's cell, with a search for lower electronic states, in our DFT code, 4 runs (577 atoms): 135 to 139 s each on one H100.", "HSE06 single point of the host alone in the dipole's cell, with a search for lower electronic states, in our DFT code (576 atoms): 114 s on one H100.", "r²SCAN relaxation of carriers that the clean core traps, in the dipole's cell, with a search for lower electronic states, in our DFT code (576 atoms): 54 s on one H100.", "HSE06 single point of carriers that the clean core traps, in the dipole's cell, with a search for lower electronic states, in our DFT code (576 atoms): 113 s on one H200.", "r²SCAN relaxation of carriers that the clean core traps, in the dipole's cell, with a search for lower electronic states, in our DFT code (576 atoms): 85 s on one H200.", "dielectric-dependent r²SCAN hybrid single point of the defect in the dipole's cell, with a search for lower electronic states, in our DFT code (577 atoms): 177 s on one H100.", "dielectric-dependent r²SCAN hybrid single point of the host alone in the dipole's cell, with a search for lower electronic states, in our DFT code (576 atoms): 139 s on one H200.", "r²SCAN relaxation of the host alone in the perfect supercell, with a search for lower electronic states, in our DFT code (576 atoms): 46 s on one H100.", "r²SCAN relaxation of the defect in the perfect supercell, with a search for lower electronic states, in our DFT code, 5 runs (577 atoms): 53 to 61 s each on one H100.", "HSE06 single point of the defect in the perfect supercell, with a search for lower electronic states, in our DFT code (577 atoms): 139 s on one H100.", "HSE06 single point of the host alone in the perfect supercell, with a search for lower electronic states, in our DFT code (576 atoms): 111 s on one H200.", "dielectric-dependent r²SCAN hybrid single point of the defect in the perfect supercell, with a search for lower electronic states, in our DFT code (577 atoms): 171 s on one H100.", "dielectric-dependent r²SCAN hybrid single point of the host alone in the perfect supercell, with a search for lower electronic states, in our DFT code (576 atoms): 148 s on one H200."]}